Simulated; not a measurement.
{"formula": "Ba2Au3AlGe4", "space_group": "P-4m2", "property": "relaxed structure and formation energy", "method": {"name": "r²SCAN", "program": "our DFT code", "known_error": "On alloys and other crystals with few anions or none in our tests, it missed measured formation enthalpies by 0.05 eV per atom and volumes by 1.5% on average. Its competing phases and elements may have used any of our builds. Put on one zero, their energies agreed within 0.13 meV per atom in nine of ten, but about one magnetic run in fifty ended in another state."}, "notes": ["A learned potential took the relaxation's first steps, and DFT finished it. No distortion of lower symmetry was looked for, except any that an order of spins or orbitals brings, so the crystal may be unstable against one.", "The values with spin–orbit coupling rest on a further run, with no atom moved. All the others leave it out. In our tests on six compounds, our DFT code and VASP differed by 0.01 eV per atom on average in the coupling's effect on the formation energy.", "The hull is built from a list of measured and predicted phases of these elements, in the same method. Most of those were relaxed by a learned potential and then loosely by DFT, which in a few left the potential's cell as it was.", "In our tests the cohesive energies of 22 transition metals missed by 0.4 eV per atom on average, and a compound carries its elements' errors in proportion.", "The states at the Fermi level are averaged over about 0.1 eV.", "A label such as Au1 counts that element's sites, in the structure's order.", "The formation energy is relative to bcc Ba, fcc Au, fcc Al and diamond Ge.", "Our list of phases has no other structure of this formula, so none was compared."], "structure": {"cell": {"a": 4.537, "c": 10.96}, "sites": [["Ba", "2g", 0, 0.5, 0.2538], ["Au", "1a", 0, 0, 0], ["Au", "2g", 0, 0.5, 0.625], ["Al", "1b", 0.5, 0.5, 0], ["Ge", "1c", 0.5, 0.5, 0.5], ["Ge", "1d", 0, 0, 0.5], ["Ge", "2g", 0, 0.5, 0.8671]], "relaxed_in": "r²SCAN", "before_relaxation": {"source": "a calculated one from the Alexandria database", "space_group": "P-4m2", "cell": {"a": 4.575, "c": 11.099}, "sites": [["Ba", "2g", 0, 0.5, 0.2518], ["Au", "1a", 0, 0, 0], ["Au", "2g", 0, 0.5, 0.6274], ["Al", "1b", 0.5, 0.5, 0], ["Ge", "1c", 0.5, 0.5, 0.5], ["Ge", "1d", 0, 0, 0.5], ["Ge", "2g", 0, 0.5, 0.8673]]}}, "values": {"formation_energy_eV_per_atom": -0.523, "energy_above_hull_meV_per_atom": 56, "cohesive_energy_eV_per_atom": 3.87, "band_gap_eV": 0.0, "states_at_fermi_level_per_eV_per_atom": 0.35, "unenhanced_sommerfeld_coefficient_mJ_per_K2_per_mol_of_atoms": 0.81, "density_g_per_cm3": 8.71, "volume_Å3_per_atom": 22.56, "magnetic_order": "none", "formation_energy_with_spin_orbit_eV_per_atom": -0.537, "band_gap_with_spin_orbit_eV": 0.0, "states_at_fermi_level_with_spin_orbit_per_eV_per_atom": 0.33, "dimensions_of_bonding": 3, "is_polar": false, "nearest_neighbours_Å": {"Au–Ge": 2.65, "Al–Ge": 2.7, "Ba–Ge": 3.47}, "neighbours": {"Ba": "8 Ge (4 at 3.47 and 4 at 3.53 Å), 6 Au (4 at 3.47 and 2 at 3.59 Å) and 2 Al at 3.59 Å", "Au1": "4 Ge at 2.70 Å, 4 Al at 3.21 Å and 4 Ba at 3.59 Å", "Au2": "5 Ge at 2.65 Å and 4 Ba at 3.47 Å", "Al": "4 Ge at 2.70 Å, 4 Au at 3.21 Å and 4 Ba at 3.59 Å", "Ge1 and Ge2": "4 Au at 2.65 Å, 4 Ge at 3.21 Å and 4 Ba at 3.53 Å", "Ge3": "3 Au (1 at 2.65 and 2 at 2.70 Å), 2 Al at 2.70 Å and 4 Ba at 3.47 Å"}, "lowest_mixture_of_other_formulas": [{"formula": "Ba4Au3Ge20", "space_group": "Pm-3n", "share_of_atoms": 0.338, "formation_energy_eV_per_atom": -0.365, "structure_is_from": "the Materials Project"}, {"formula": "Ba2AuGe3", "space_group": "Fmmm", "share_of_atoms": 0.3, "formation_energy_eV_per_atom": -0.731, "structure_is_from": "OQMD"}, {"formula": "BaAu5Al2", "space_group": "Pnma", "share_of_atoms": 0.25, "formation_energy_eV_per_atom": -0.625, "structure_is_by_analogy": true}, {"formula": "BaAu3Al2", "space_group": "Pnma", "share_of_atoms": 0.113, "formation_energy_eV_per_atom": -0.714, "structure_is_by_analogy": true}], "energy_above_that_mixture_meV_per_atom": 56}, "notes_on_the_results": {"notes": ["No lower state came from starting with parallel spins."]}, "run_times": {"relaxation_and_ground_state": ["The learned potential PET-MAD, first guess at the structure, which DFT may not use (10 atoms): 11 s on 4 vCPUs (AMD EPYC).", "Our DFT code, r²SCAN single point, 5 runs (10 atoms): from 12 s (144 k-points, light settings) to 27 s (384 k-points) on 4 vCPUs (AMD EPYC), summing to 93 s.", "Our DFT code, r²SCAN relaxation, 2 runs (10 atoms, 4 steps): 9 s (192 k-points) and 14 s (384 k-points) on 16 vCPUs (AMD EPYC).", "Our DFT code, r²SCAN single point with band energies (10 atoms, 196 k-points, bands at 121 k-points): 14 s on 16 vCPUs (AMD EPYC).", "Our DFT code, r²SCAN single point with density of states (10 atoms, 147 k-points, 1,176-point k-mesh for the density of states): 16 s on 16 vCPUs (AMD EPYC).", "Our DFT code, r²SCAN+SOC single point with density of states (10 atoms, 147 k-points, 1,176-point k-mesh for the density of states): 44 s on 16 vCPUs (AMD EPYC).", "Together these used 33 vCPU-minutes."]}}